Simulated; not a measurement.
{"material": "amorphous SiO₂/largely crystalline HfO₂ with an oxide layer of 75% Ti and 25% Lu", "family": "dipole layers between amorphous silica and largely crystalline hafnia", "design": {"dopant": "Ti", "codopant": "Lu", "share": 25}, "added_cations_1e14_per_cm2": {"Lu": 1.81, "Ti": 5.44}, "method": "Learned potentials made this structure. NEP89 quenched the two films, and PET-MAD relaxed them, and then, with every mass set to 25 u, melted the middle of the stack at 5000 K, held it at 3200 K for 4.5 ps, cooled it to 1400 K in 9 ps and then to 100 K, and relaxed it. r²SCAN at 500 eV (PAW, Γ point, dipole correction) then relaxed it for up to 12 steps, towards 0.12 eV/Å. Atoms tagged 0 stayed where the potentials put them, and those tagged 2 moved as one body. The undoped stacks' and crystalline oxides' values were calculated beforehand in the DFT code, with the same PAW files. A threshold shift is the vacuum step of a blank, which is the same stack with a layer of HfO₂, less this stack's.", "check_against_measurements": "This method missed its check: for six elements, differences between mean shifts were 0.32 V off, where 0.25 was allowed and predicting no change gives 0.44. That supports a large change's direction, and not its size. The other quantities are unchecked. No measured shift was compared for Lu. Measured with Ti alone, in other stacks: about +0.25 V for 1 nm of its oxide (Maeng et al., Applied Physics Letters 96, 082905, 2010).", "limits": "There is no silicon channel, gate metal or fixed charge, and the layer was put at the interface by hand. The potentials have no explicit long-range electrostatics. PET-MAD's energies favour large dipoles more than r²SCAN's do, so it probably exaggerates differences between layers. The slab's free faces can set its gap. The melt's height is fixed by an assumed volume for each oxide, which the added thickness mostly repeats.", "note": "This is one small glass. Its step scatters from glass to glass by 0.6 to 1.2 V, depending on the layer, so only the mean of many is a prediction. A state's shares are as the DFT code divides it among the atoms, and another division would give other shares.", "zero_of_the_shifts": "The blank only adds HfO₂ to HfO₂, which should shift nothing, yet its vacuum step lies 0.26 ± 0.05 V from that of the stack with no layer, for an unknown cause. So the zero of these shifts is unsure by about that much, and those from the blank were mostly more negative than the measured ones. This layer's mean shift is negative from the blank and positive from the stack with no layer, so the calculation doesn't show which way it moves a threshold.", "threshold_shift_of_all_cells_V": {"mean": -0.099, "standard_error": 0.064, "cells": 126, "mean_from_the_stack_with_no_layer": 0.167}, "r2SCAN": {"vacuum_step_hafnia_less_silica_eV": -1.468, "slab_gap_eV": 3.048, "highest_filled_state_shares": {"O": 0.87, "Si": 0.04, "Hf": 0.0, "Ti": 0.0, "Lu": 0.09}, "lowest_empty_state_shares": {"O": 0.2, "Si": 0.01, "Hf": 0.01, "Ti": 0.78, "Lu": 0.0}, "threshold_shift_V": 0.238, "largest_force_left_eV_per_angstrom": 0.061, "dopants": {"Lu": {"effective_coordination_number": 5.06, "oxygen_bond_angstrom": 2.183, "share_of_its_oxygens_on_Si": 0.33, "share_of_its_oxygens_on_Hf": 0.56}, "Ti": {"effective_coordination_number": 4.84, "oxygen_bond_angstrom": 1.905, "share_of_its_oxygens_on_Si": 0.24, "share_of_its_oxygens_on_Hf": 0.68}}, "Si_O_Si_bridges": 43, "oxygens_on_one_Si": 10, "O_O_bonds": 0}, "structure_from_the_learned_potentials": {"cell_angstrom": [10.5, 10.5, 29.0], "elements": "O Si O O Si Si O O O O O Si O Si O Si O O Si O O O O Si Si O Si O Si O Si O O O Si Si O O Si O O O Si O Si O Si Si Si O O O Si Si O O O Si O O O O O O O Si O O O O O O O O O Hf Hf O O O O O O O O Hf O O O O O O O Hf O O O O O O Hf Hf O O O O Hf O Hf Hf O O O Hf Hf O O O O Hf O O O Hf O Hf O O O Hf Hf Hf O Hf O Hf O Hf Hf Hf Hf O O Hf Ti O O O Ti O O Lu Ti O Ti Ti Lu O O O O O Ti O O O O", "tags": "10000011001001100010110110111100101010111001000100110000111000100000101021221112222212211222121221111221111112211112122111212222222222111122111111111111111111111111111", "positions_angstrom": [[8.421, 9.321, 9.754], [5.124, 1.172, 6.348], [5.323, 3.706, 8.686], [8.865, 1.651, 6.051], [7.66, 2.62, 6.57], [10.136, 1.412, 7.021], [7.756, 1.529, 12.246], [3.57, 0.278, 10.672], [8.237, 4.099, 6.317], [4.528, 6.225, 8.692], [10.294, 8.966, 12.35], [8.641, 9.618, 8.178], [7.549, 8.554, 5.326], [3.477, 1.05, 12.073], [2.836, 2.465, 11.778], [0.167, 6.698, 8.712], [8.772, 8.165, 7.476], [3.753, 8.69, 9.153], [2.77, 9.903, 9.546], [9.89, 0.076, 7.899], [8.888, 3.475, 10.484], [5.076, 1.22, 12.684], [0.75, 8.021, 7.916], [10.072, 9.504, 13.85], [0.904, 8.242, 11.322], [2.434, 0.303, 8.212], [7.239, 8.69, 10.721], [7.608, 7.86, 12.009], [2.312, 3.84, 11.139], [3.373, 4.458, 10.13], [5.025, 7.752, 8.737], [9.002, 6.321, 5.508], [6.024, 1.974, 10.431], [10.246, 2.674, 8.05], [9.044, 2.307, 11.657], [6.013, 2.256, 8.883], [8.545, 9.544, 14.424], [3.163, 4.462, 7.289], [10.206, 2.808, 9.691], [2.153, 4.743, 12.487], [6.389, 9.996, 11.211], [3.552, 1.296, 5.968], [1.809, 5.321, 6.986], [1.386, 3.213, 14.683], [9.44, 5.14, 6.536], [1.423, 5.681, 8.539], [2.34, 0.419, 6.602], [2.024, 4.603, 14.091], [8.935, 7.883, 5.867], [7.305, 10.165, 7.453], [1.434, 9.394, 10.283], [9.757, 2.872, 12.996], [4.047, 4.688, 8.681], [1.264, 8.144, 6.367], [5.156, 1.198, 7.986], [0.493, 4.634, 6.266], [6.229, 7.853, 9.776], [6.355, 1.003, 11.652], [10.055, 1.448, 10.657], [9.471, 5.82, 8.013], [0.996, 1.225, 6.196], [10.416, 8.448, 5.463], [1.135, 5.852, 14.586], [2.024, 6.709, 6.12], [6.22, 2.295, 5.858], [6.49, 9.203, 6.405], [7.465, 2.416, 8.174], [5.609, 8.139, 7.261], [0.114, 7.162, 10.292], [2.268, 9.375, 6.079], [0.997, 3.593, 10.246], [5.518, 10.246, 5.67], [4.307, 4.968, 23.624], [10.293, 6.427, 17.675], [6.792, 10.217, 21.856], [8.267, 3.218, 23.243], [9.263, 6.667, 19.559], [1.226, 3.72, 17.747], [7.939, 5.328, 19.655], [1.542, 3.214, 21.857], [4.309, 8.466, 23.62], [6.789, 3.219, 21.86], [9.514, 3.226, 21.656], [4.31, 1.467, 23.621], [8.13, 8.385, 19.195], [5.677, 4.968, 22.151], [4.267, 10.22, 21.663], [8.541, 1.759, 15.449], [9.401, 4.048, 15.594], [1.542, 6.714, 21.859], [1.867, 1.462, 23.671], [9.562, 1.47, 23.609], [3.224, 9.438, 15.382], [0.428, 4.965, 22.142], [6.521, 2.456, 17.129], [7.121, 8.469, 23.672], [1.866, 4.962, 23.672], [1.663, 9.414, 17.293], [5.55, 8.207, 19.978], [6.925, 4.904, 17.115], [2.716, 2.951, 16.433], [0.431, 8.464, 22.14], [4.263, 6.72, 21.665], [5.443, 4.829, 19.913], [3.941, 4.302, 17.553], [5.257, 6.967, 17.712], [7.899, 10.411, 16.279], [3.227, 6.947, 16.06], [9.971, 5.95, 15.679], [0.432, 1.464, 22.139], [7.122, 1.467, 23.67], [0.189, 1.159, 19.873], [5.648, 2.21, 19.495], [9.474, 9.907, 19.575], [7.055, 3.765, 18.834], [1.867, 8.466, 23.671], [5.261, 6.654, 14.454], [6.791, 6.717, 21.861], [1.544, 10.215, 21.854], [1.516, 5.543, 18.564], [7.219, 8.494, 16.555], [6.866, 10.465, 18.177], [9.56, 4.97, 23.616], [10.461, 2.045, 18.146], [9.562, 8.466, 23.612], [8.268, 6.716, 23.244], [4.262, 3.223, 21.666], [9.514, 6.719, 21.655], [7.12, 4.967, 23.674], [3.012, 3.214, 23.25], [8.268, 10.216, 23.241], [5.679, 1.467, 22.149], [9.518, 10.218, 21.655], [3.014, 10.214, 23.247], [0.14, 8.434, 19.973], [5.041, 5.513, 16.044], [2.895, 5.038, 19.936], [4.422, 6.598, 19.561], [3.014, 6.714, 23.25], [5.68, 8.468, 22.149], [5.132, 1.05, 17.612], [8.813, 2.967, 18.423], [0.265, 5.28, 19.997], [3.928, 3.352, 19.564], [1.519, 10.2, 15.706], [2.698, 7.281, 18.685], [6.158, 4.058, 14.884], [1.048, 1.488, 16.424], [10.138, 2.328, 14.662], [2.896, 0.368, 13.395], [9.489, 0.196, 17.676], [7.031, 7.868, 13.993], [6.383, 8.62, 18.211], [0.549, 8.749, 14.948], [7.442, 3.507, 15.884], [4.573, 0.112, 14.465], [3.388, 7.734, 13.958], [3.89, 1.467, 15.894], [6.043, 0.338, 15.62], [5.109, 9.126, 13.681], [3.306, 1.9, 18.327], [0.157, 0.528, 14.195], [3.23, 8.366, 17.196], [8.55, 6.654, 14.736], [4.59, 9.535, 17.751], [3.393, 4.466, 15.007], [2.111, 7.723, 12.252]]}, "structure_after_r2SCAN": {"cell_angstrom": [10.5, 10.5, 29.0], "elements": "O Si O O Si Si O O O O O Si O Si O Si O O Si O O O O Si Si O Si O Si O Si O O O Si Si O O Si O O O Si O Si O Si Si Si O O O Si Si O O O Si O O O O O O O Si O O O O O O O O O Hf Hf O O O O O O O O Hf O O O O O O O Hf O O O O O O Hf Hf O O O O Hf O Hf Hf O O O Hf Hf O O O O Hf O O O Hf O Hf O O O Hf Hf Hf O Hf O Hf O Hf Hf Hf Hf O O Hf Ti O O O Ti O O Lu Ti O Ti Ti Lu O O O O O Ti O O O O", "tags": "10000011001001100010110110111100101010111001000100110000111000100000101021221112222212211222121221111221111112211112122111212222222222111122111111111111111111111111111", "positions_angstrom": [[8.43, 9.319, 9.751], [5.124, 1.172, 6.348], [5.323, 3.706, 8.686], [8.865, 1.651, 6.051], [7.66, 2.62, 6.57], [10.136, 1.412, 7.021], [7.708, 1.524, 12.235], [3.547, 0.298, 10.612], [8.237, 4.099, 6.317], [4.528, 6.225, 8.692], [10.213, 8.868, 12.202], [8.641, 9.618, 8.178], [7.549, 8.554, 5.326], [3.441, 1.025, 12.026], [2.864, 2.475, 11.784], [0.167, 6.698, 8.712], [8.772, 8.165, 7.476], [3.753, 8.69, 9.153], [2.755, 9.888, 9.522], [9.89, 0.076, 7.899], [8.868, 3.469, 10.461], [5.031, 1.108, 12.656], [0.75, 8.021, 7.916], [9.948, 9.34, 13.696], [0.866, 8.198, 11.238], [2.434, 0.303, 8.212], [7.264, 8.65, 10.699], [7.644, 7.757, 11.935], [2.299, 3.811, 11.099], [3.363, 4.454, 10.118], [5.025, 7.752, 8.737], [9.002, 6.321, 5.508], [5.997, 1.925, 10.42], [10.246, 2.674, 8.05], [8.992, 2.277, 11.61], [6.013, 2.256, 8.883], [8.433, 9.352, 14.27], [3.163, 4.462, 7.289], [10.176, 2.785, 9.677], [2.096, 4.734, 12.427], [6.419, 9.943, 11.232], [3.552, 1.296, 5.968], [1.809, 5.321, 6.986], [1.345, 2.99, 14.508], [9.44, 5.14, 6.536], [1.423, 5.681, 8.539], [2.34, 0.419, 6.602], [1.955, 4.414, 14.001], [8.935, 7.883, 5.867], [7.305, 10.165, 7.453], [1.417, 9.372, 10.243], [9.758, 2.809, 12.924], [4.047, 4.688, 8.681], [1.264, 8.144, 6.367], [5.156, 1.198, 7.986], [0.493, 4.634, 6.266], [6.232, 7.846, 9.761], [6.327, 0.954, 11.638], [9.978, 1.405, 10.598], [9.471, 5.82, 8.013], [0.996, 1.225, 6.196], [10.416, 8.448, 5.463], [1.059, 5.615, 14.586], [2.024, 6.709, 6.12], [6.22, 2.295, 5.858], [6.49, 9.203, 6.405], [7.465, 2.416, 8.174], [5.609, 8.139, 7.261], [0.058, 7.121, 10.266], [2.268, 9.375, 6.079], [0.993, 3.523, 10.222], [5.518, 10.246, 5.67], [4.172, 4.625, 23.369], [10.149, 6.148, 17.483], [6.657, 9.874, 21.602], [8.132, 2.875, 22.988], [9.115, 6.338, 19.334], [1.156, 3.453, 17.544], [7.824, 4.975, 19.423], [1.407, 2.871, 21.603], [4.174, 8.123, 23.366], [6.654, 2.876, 21.606], [9.379, 2.883, 21.401], [4.175, 1.124, 23.366], [8.018, 8.054, 18.937], [5.542, 4.625, 21.896], [4.132, 9.876, 21.409], [8.446, 1.48, 15.233], [9.328, 3.732, 15.503], [1.407, 6.371, 21.605], [1.732, 1.119, 23.416], [9.427, 1.126, 23.355], [3.102, 9.145, 15.141], [0.293, 4.622, 21.888], [6.438, 2.095, 16.932], [6.986, 8.126, 23.417], [1.731, 4.619, 23.418], [1.565, 9.184, 17.077], [5.429, 7.887, 19.736], [6.863, 4.546, 16.909], [2.645, 2.675, 16.239], [0.296, 8.12, 21.886], [4.128, 6.377, 21.41], [5.333, 4.484, 19.685], [3.94, 3.943, 17.34], [5.272, 6.599, 17.516], [7.785, 10.19, 16.114], [3.235, 6.682, 15.86], [9.821, 5.644, 15.528], [0.297, 1.121, 21.885], [6.987, 1.124, 23.416], [0.092, 0.832, 19.66], [5.508, 1.846, 19.281], [9.356, 9.586, 19.33], [6.945, 3.404, 18.632], [1.732, 8.123, 23.416], [5.258, 6.335, 14.257], [6.656, 6.374, 21.606], [1.409, 9.872, 21.6], [1.383, 5.278, 18.358], [7.1, 8.242, 16.298], [6.765, 10.145, 17.996], [9.425, 4.627, 23.362], [10.388, 1.753, 17.96], [9.427, 8.123, 23.357], [8.133, 6.373, 22.99], [4.127, 2.88, 21.411], [9.38, 6.375, 21.401], [6.985, 4.624, 23.419], [2.877, 2.87, 22.995], [8.133, 9.873, 22.986], [5.544, 1.124, 21.895], [9.383, 9.875, 21.401], [2.879, 9.87, 22.992], [0.009, 8.108, 19.725], [5.02, 5.195, 15.842], [2.784, 4.727, 19.672], [4.332, 6.263, 19.307], [2.879, 6.37, 22.995], [5.545, 8.125, 21.894], [5.013, 0.724, 17.443], [8.716, 2.62, 18.235], [0.136, 4.959, 19.764], [3.794, 3.028, 19.341], [1.422, 9.97, 15.487], [2.62, 6.978, 18.434], [6.076, 3.705, 14.676], [0.924, 1.255, 16.189], [10.089, 2.103, 14.546], [2.812, 0.281, 13.285], [9.412, -0.083, 17.453], [6.958, 7.647, 13.891], [6.289, 8.28, 17.98], [0.401, 8.564, 14.792], [7.355, 3.162, 15.683], [4.463, -0.155, 14.304], [3.395, 7.424, 13.76], [3.765, 1.148, 15.732], [5.922, 0.052, 15.443], [5.011, 8.867, 13.481], [3.148, 1.577, 18.126], [0.059, 0.346, 13.984], [3.098, 8.109, 16.966], [8.428, 6.334, 14.542], [4.495, 9.202, 17.511], [3.345, 4.221, 14.851], [2.058, 7.631, 12.14]]}, "run_times": ["melt and quench of 2 cells with the learned potential PET-MAD, 64 runs (167 atoms): 2,076 to 5,847 s each on 4 vCPUs (AMD EPYC, Intel Xeon).", "r²SCAN relaxation, 128 runs (167 atoms): 122 to 1,165 s each on 16 vCPUs (AMD EPYC, Intel Xeon).", "HSE06 single point, 4 runs (167 atoms): 754 to 1,381 s each on 16 vCPUs (Intel Xeon)."]}